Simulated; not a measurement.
{"series": "XPS lines: The electrode's outermost N site at interface 1, in a stack of monoclinic HfO₂(010) between TiN(001) electrodes with 3.7 more O per nm², by what takes it", "what_changes": "what takes it. The atom with the hole differs too, as each member says", "about": "These values are gathered from the members' own records, and the series may have further members that aren't given here. A pair of members is compared in the methods that have both. The methods disagree on it if two put it in opposite orders, each by more than any stated margin, and it's otherwise too close to tell if one is within that margin. Signs are counted likewise. A percentage is null where the mean size is within the margin. Agreement between methods doesn't show that they're right.", "quantities": [{"quantity": "the change that the defect makes in an atom's O 1s binding energy, in eV", "methods_and_checks": ["XPS binding energies by ΔSCF in VASP 6.6.1, with plane waves to 420 eV and PAW potentials, in the meta-GGA r²SCAN, the meta-GGA LAK and the GGA PBEsol, each self-consistent. A binding energy is the total energy with one core electron taken from one atom, less the ground state's, with the atoms held. The valence electrons relax about the hole. The hole is spherical and has no spin, and the other core electrons are frozen, so there are no multiplets, spin–orbit splittings, satellites or widths. The structures were relaxed beforehand in our DFT code's r²SCAN. The runs have the one k-point (¼, ¼, 0), 0.2 eV of Gaussian smearing and no spin. The electron goes to the Fermi level, so the cell stays neutral. The hole's periodic images are removed by this study's own model of a Gaussian charge between grounded plates, with the oxide's calculated optical permittivity. The metal's electrons screen the hole, partly on its own atom, whose gain is counted in the bands within about 1 eV of the Fermi level. Holes are made only in the metal and within about 5.5 Å of it, since in so small a cell a further one and its images can pull the oxide's conduction band down to the Fermi level. The defect has the lowest form that a search found near its site, from starts that were built by rule or proposed by learned potentials. It's named as it was built, and its bonds show what it became. Only a few of the added and near atoms have a hole. Most near ones were picked for a bond to an added atom or for the largest change of their potential in our DFT code, so they aren't typical. The Fermi level sets its charge. Its own images are removed by that model too, with the static permittivity and a charge that is fitted to the far atoms' levels. Each binding energy is calculated as a difference from the same line in a gas, and put on an absolute scale by the measured O 1s at 539.9 eV in H₂O (as given in Huang, J. Chem. Theory Comput., 20, 7990, 2024). A shift uses no measured value. Against measurements, this study's HSE06 values (r²SCAN's at metals) were off on average by 0.32 eV (28.4%) in 55 shifts of atoms at interfaces or defects (with the right sign in 50 of the 51 of 0.3 eV or more), 0.33 eV (12.1%) in 16 shifts between layers (with the right sign in 16 of the 16 of 0.3 eV or more) and 0.42 eV (42% of a typical shift of 1 eV) in 38 lines counted from another element's or from a metal's Fermi level. Our marks are 25% with nine right signs in ten for each of the first two groups, and 0.5 eV for the third. By those, the first misses. Without GeO₂'s values, whose miss led us to change Ge's PAW file, the first group was 0.29 eV (26.6%) off, and the first misses. 49 more measured values have no calculated one. A measured peak's assignment to a bonding is itself often inferred, and some were measured on another shell, as Ga's and Ge's 3d. Of the shifts in the first two groups, O's 12 were 0.50 eV (32.1%) off. As a test of the frozen core, HSE06's shifts between gas molecules were set against all-electron ΔSCF in PySCF: O 1s was, on average over 15 shifts, 0.02 eV (1%) off. Each value is one atom's, in one small model, and atoms of one bonding differ by a few tenths of an eV in a glass. The core is frozen but for the hole."], "members": [{"member": "Al in place of N (built at N107), 2.4 Å into the monoclinic HfO₂(010) from the electrode's outer plane at interface 1: O124, bonded to the added Al, with bonds to two Hf, one Al and one Ti", "note": "With the defect, Al297 lies 2.4 Å from the site of N107, on which it was put; 11 bonds beyond the defect's own atoms have formed or broken, so the changes include a rearrangement of the stack.", "r²SCAN": 0.85, "LAK": 0.86, "PBEsol": 0.8}, {"member": "C in place of N (built at N107), in the electrode's outer plane at interface 1: O292, 3.1 Å from the defect's centre, with bonds to two Hf and one Ti", "r²SCAN": -0.02, "LAK": -0.02, "PBEsol": -0.02}, {"member": "O in place of N (built at N107), in the electrode's outer plane at interface 1: O292, 3.1 Å from the defect's centre, with bonds to two Hf and one Ti", "r²SCAN": 0.05, "LAK": 0.05, "PBEsol": 0.05}, {"member": "a vacancy of N (built at N107), in the electrode's outer plane at interface 1: O292, 3.1 Å from the defect's centre, with bonds to three Hf and one Ti", "r²SCAN": 0.18, "LAK": 0.17, "PBEsol": 0.18}], "agreement": {"margin": 0.1, "all methods": {"on_each_member's_sign": {"agree": 2, "disagree": 0, "too_close_to_tell": 2}, "on_each_pair's_order": {"agree": 5, "disagree": 0, "too_close_to_tell": 1}}, "LAK against r²SCAN": {"on_each_member's_sign": {"agree": 2, "disagree": 0, "too_close_to_tell": 2}, "on_each_pair's_order": {"agree": 5, "disagree": 0, "too_close_to_tell": 1}, "mean_difference": 0.0, "mean_absolute_difference_as_percent_of_the_mean_size": 1.8, "mean_absolute_difference_in_changes_between_members_as_percent_of_their_mean_size": 2.2}, "PBEsol against r²SCAN": {"on_each_member's_sign": {"agree": 2, "disagree": 0, "too_close_to_tell": 2}, "on_each_pair's_order": {"agree": 5, "disagree": 0, "too_close_to_tell": 1}, "mean_difference": -0.0125, "mean_absolute_difference_as_percent_of_the_mean_size": 4.5, "mean_absolute_difference_in_changes_between_members_as_percent_of_their_mean_size": 5.5}}}, {"quantity": "the change that the defect makes in an atom's Ti 2p binding energy, in eV", "methods_and_checks": ["XPS binding energies by ΔSCF in VASP 6.6.1, with plane waves to 420 eV and PAW potentials, in the meta-GGA r²SCAN, the meta-GGA LAK and the GGA PBEsol, each self-consistent. A binding energy is the total energy with one core electron taken from one atom, less the ground state's, with the atoms held. The valence electrons relax about the hole. The hole is spherical and has no spin, and the other core electrons are frozen, so there are no multiplets, spin–orbit splittings, satellites or widths. The structures were relaxed beforehand in our DFT code's r²SCAN. The runs have the one k-point (¼, ¼, 0), 0.2 eV of Gaussian smearing and no spin. The electron goes to the Fermi level, so the cell stays neutral. The hole's periodic images are removed by this study's own model of a Gaussian charge between grounded plates, with the oxide's calculated optical permittivity. The metal's electrons screen the hole, partly on its own atom, whose gain is counted in the bands within about 1 eV of the Fermi level. Holes are made only in the metal and within about 5.5 Å of it, since in so small a cell a further one and its images can pull the oxide's conduction band down to the Fermi level. The defect has the lowest form that a search found near its site, from starts that were built by rule or proposed by learned potentials. It's named as it was built, and its bonds show what it became. Only a few of the added and near atoms have a hole. Most near ones were picked for a bond to an added atom or for the largest change of their potential in our DFT code, so they aren't typical. The Fermi level sets its charge. Its own images are removed by that model too, with the static permittivity and a charge that is fitted to the far atoms' levels. Each binding energy is calculated as a difference from the same line in a gas, and put on an absolute scale by the measured Ti 2p₃/₂ at 465.4 eV in TiCl₄ (as given in Kahk, Faraday Discuss., 236, 364, 2022). A shift uses no measured value. Against measurements, this study's HSE06 values (r²SCAN's at metals) were off on average by 0.32 eV (28.4%) in 55 shifts of atoms at interfaces or defects (with the right sign in 50 of the 51 of 0.3 eV or more), 0.33 eV (12.1%) in 16 shifts between layers (with the right sign in 16 of the 16 of 0.3 eV or more) and 0.42 eV (42% of a typical shift of 1 eV) in 38 lines counted from another element's or from a metal's Fermi level. Our marks are 25% with nine right signs in ten for each of the first two groups, and 0.5 eV for the third. By those, the first misses. Without GeO₂'s values, whose miss led us to change Ge's PAW file, the first group was 0.29 eV (26.6%) off, and the first misses. 49 more measured values have no calculated one. A measured peak's assignment to a bonding is itself often inferred, and some were measured on another shell, as Ga's and Ge's 3d. As a test of the frozen core, HSE06's shifts between gas molecules were set against all-electron ΔSCF in PySCF: Ti 2p was, in one shift, 0.29 eV (7%) too large. Each value is one atom's, in one small model, and atoms of one bonding differ by a few tenths of an eV in a glass. The core is frozen but for the hole."], "members": [{"member": "Al in place of N (built at N107), 2.4 Å into the monoclinic HfO₂(010) from the electrode's outer plane at interface 1: Ti119, 3.2 Å from the defect's centre, with bonds to four N and one O", "note": "With the defect, Al297 lies 2.4 Å from the site of N107, on which it was put; 11 bonds beyond the defect's own atoms have formed or broken, so the changes include a rearrangement of the stack.", "r²SCAN": -0.62, "LAK": -0.62, "PBEsol": -0.58}, {"member": "C in place of N (built at N107), in the electrode's outer plane at interface 1: Ti119, bonded to the added C, with bonds to four N, one C and one O", "r²SCAN": -0.11, "LAK": -0.09, "PBEsol": -0.13}, {"member": "F in place of N (built at N107), in the electrode's outer plane at interface 1: Ti111, bonded to the added F, with bonds to four N, one F and one O", "r²SCAN": -0.19, "LAK": -0.2, "PBEsol": -0.18}, {"member": "O in place of N (built at N107), in the electrode's outer plane at interface 1: Ti119, bonded to the added O, with bonds to four N and two O", "r²SCAN": 0.02, "LAK": 0.01, "PBEsol": 0.02}, {"member": "a vacancy of N (built at N107), in the electrode's outer plane at interface 1: Ti118, 2.2 Å from the defect's centre, with bonds to four N and one O", "r²SCAN": -0.32, "LAK": -0.31, "PBEsol": -0.32}], "agreement": {"margin": 0.1, "all methods": {"on_each_member's_sign": {"agree": 3, "disagree": 0, "too_close_to_tell": 2}, "on_each_pair's_order": {"agree": 8, "disagree": 0, "too_close_to_tell": 2}}, "LAK against r²SCAN": {"on_each_member's_sign": {"agree": 3, "disagree": 0, "too_close_to_tell": 2}, "on_each_pair's_order": {"agree": 8, "disagree": 0, "too_close_to_tell": 2}, "mean_difference": 0.002, "mean_absolute_difference_as_percent_of_the_mean_size": 4.0, "mean_absolute_difference_in_changes_between_members_as_percent_of_their_mean_size": 5.4}, "PBEsol against r²SCAN": {"on_each_member's_sign": {"agree": 4, "disagree": 0, "too_close_to_tell": 1}, "on_each_pair's_order": {"agree": 9, "disagree": 0, "too_close_to_tell": 1}, "mean_difference": 0.006, "mean_absolute_difference_as_percent_of_the_mean_size": 5.6, "mean_absolute_difference_in_changes_between_members_as_percent_of_their_mean_size": 8.7}}}]}